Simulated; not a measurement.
{"formula": "AgCuIn2Te4", "space_group": "I-4", "property": "dielectric response", "method": {"name": "r²SCAN perturbation theory for the field, and r²SCAN+rVV10 finite displacements for the vibrations, at 0 K", "program": "dft"}, "notes": ["In our tests on crystals that have gaps under 1.5 eV and no Pb or Bi, the electronic permittivity was up to 40% off.", "Our six compounds of Cu had electronic permittivities 15 to 38% too high.", "The indices and the reflectance, at normal incidence, hold well below the gap and above the vibrations, and the polarisability is by Clausius and Mossotti's relation. A single permittivity is a mean over directions, and the single index and the reflectance follow from the mean electronic permittivity. The principal indices are listed lowest first, and the birefringence is their spread.", "Tensors have x along a and y in the plane of a and b, and a Born tensor is that of the atom at its site's listed position, with a row for each direction of the field. An element's sites are numbered in the structure's order.", "The listed frequencies are harmonic, at Γ and transverse, with each degenerate set given once. Stability away from Γ wasn't calculated.", "The static permittivity is for a cell that keeps its shape, so it leaves out any part from a piezoelectric strain.", "The remaining notes are on the crystal's structure and ground state.", "The ground state's two gaps alone don't show whether spin–orbit coupling has inverted the bands.", "r²SCAN+rVV10 puts Cu's and Ag's filled d levels too high, so such a compound's gap is typically 0.6 to 1.1 eV too narrow, and can close.", "With spin–orbit coupling a gap in r²SCAN+rVV10 is usually too narrow, unless the bands are inverted, so it needn't be nearer the real one than the gap without."], "caution": "Some of these results are doubtful; see the notes after them.", "structure": {"cell": {"a": 6.316, "c": 12.662}, "sites": [["Ag", "2a", 0, 0, 0], ["Cu", "2c", 0, 0.5, 0.25], ["In", "2b", 0, 0, 0.5], ["In", "2d", 0, 0.5, 0.75], ["Te", "8g", 0.2304, 0.2637, 0.1308]], "relaxed_in": "r²SCAN+rVV10", "starting_structure": "a calculated one from the Materials Project"}, "values": {"static_permittivity": 13.3, "electronic_permittivity": 11.0, "ionic_permittivity": 2.31, "refractive_index": 3.32, "principal_refractive_indices": [3.304, 3.329, 3.329], "birefringence": 0.025, "reflectance_below_the_gap": 0.289, "electronic_polarisability_Å3_per_formula_unit": 46.4, "static_permittivity_tensor": [[13.2, 0, 0], [0, 13.2, 0], [0, 0, 13.7]], "electronic_permittivity_tensor": [[11.1, 0, 0], [0, 11.1, 0], [0, 0, 10.9]], "born_charges_e": [{"site": "Ag", "mean": 1.12, "tensor": [[1.09, -0.06, 0], [0.06, 1.09, 0], [0, 0, 1.17]]}, {"site": "Cu", "mean": 0.92, "tensor": [[0.89, 0.18, 0], [-0.18, 0.89, 0], [0, 0, 0.97]]}, {"site": "In1", "mean": 2.76, "tensor": [[2.57, -0.32, 0], [0.32, 2.57, 0], [0, 0, 3.15]]}, {"site": "In2", "mean": 2.79, "tensor": [[2.85, 0.34, 0], [-0.34, 2.85, 0], [0, 0, 2.66]]}, {"site": "Te", "mean": -1.9, "tensor": [[-1.62, 0.01, -0.1], [0.07, -2.09, 0.63], [-0.06, 0.53, -1.99]]}], "infrared_active_frequencies_cm-1": [37, 50, 56, 61, 117, 128, 153, 155, 165, 166, 170, 175], "permittivity_that_each_adds": [0.01, 0.09, 0.0, 0.02, 0.08, 0.14, 0.38, 0.47, 0.67, 0.06, 0.23, 0.15], "other_optical_frequencies_cm-1": [125, 128, 138], "highest_polar_longitudinal_frequency_cm-1": 182}, "ground_state": {"method": "r²SCAN+rVV10", "program": "dft", "energy_above_hull_meV_per_atom": 3, "magnetic_order": "none"}, "notes_on_the_results": {"notes": ["The least direct gap is only 0.47 eV in r²SCAN, whose gaps are usually too narrow, so the electronic permittivity and the figures that follow from it may be too large. In our tests r²SCAN's ε∞ was 7% above measurement in GaAs, but 29% in Cu₂O, whose band edge has d states.", "Of the 2.31 that the ions add to the mean permittivity, 0.67 comes from the vibration at 165 cm⁻¹ (kinetic energy 50% Te and 49% In), 0.47 from that at 155 cm⁻¹ (35% Cu, 32% Te and 31% In) and 0.38 from that at 153 cm⁻¹ (40% Cu, 38% Te and 16% In). The lowest vibration that adds 0.1 or more is at 128 cm⁻¹ (43% Ag, 24% Te, 22% In and 11% Cu), and adds 0.14. The polar vibrations' mean frequency, weighted by what each adds and taken over inverse squares, is 131 cm⁻¹. That leaves out those under 50 cm⁻¹, which together add only 0.01.", "The lowest optical vibration's kinetic energy is 43% Te, 31% Ag, 16% In and 10% Cu, and the highest one's 52% Te and 45% In.", "Spin–orbit coupling may invert the bands, and these values, which leave it out, could then be far off."], "on_the_method": {"known_error": "In our tests against measurements, in r²SCAN, electronic permittivities over 5, in transition metals' compounds, were typically 16% too high (12 crystals), and static ones under 20 in those compounds were 13% off (10, mostly measured at room temperature)."}}, "run_times": {"this_property": ["r²SCAN+rVV10 finite-difference Γ-point phonons with their ground state (8 atoms, 144 k-points): 2.1 min on 16 vCPUs (AMD EPYC).", "r²SCAN DFPT permittivity and Born charges with their ground state (8 atoms, 144 k-points, further k-points of its own for the field's response): 2.1 min on 16 vCPUs (AMD EPYC).", "Together these used 67 vCPU-minutes."]}}